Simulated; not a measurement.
{"series": "GaN with 6 Li on cation sites and 12 X on cation sites, in a cell of 48 formula units, stress-free", "what_changes": "the element X", "about": "These values are gathered from the members' own records, and the series may have further members that aren't given here. A pair of members is compared in the methods that have both. The methods disagree on it if two put it in opposite orders, each by more than any stated margin, and it's otherwise too close to tell if one is within that margin. Signs are counted likewise. A percentage is null where the mean size is within the margin. Agreement between methods doesn't show that they're right.", "quantities": [{"quantity": "the rock salt phase's energy over the wurtzite phase's, in meV per formula unit", "methods_and_checks": ["DFT, from structures that the learned potential PET-MAD proposed. Each semilocal functional has its own relaxations, and any other method is a single point on those of r²SCAN+rVV10. Rock salt's cations are always quasi-random. The nearest checks against measurements follow, for r²SCAN+rVV10. The dopant's share past which rock salt is lower than wurtzite, against where it first appears in films: 33% off on 4 values (mark 25%). This missed our marks. It's 49% against 35 to 40% in AlScN, 37% against 58% in ZnMgO, and 19% against 30% in AlCrN."], "members": [{"member": "Ti", "r²SCAN+rVV10": 355.4, "r²SCAN": 407.3, "PBEsol": 328.0, "LDA": 316.6, "HSE06": 415.2}, {"member": "Zr", "r²SCAN+rVV10": 278.1, "r²SCAN": 316.9, "PBEsol": 252.3, "LDA": 246.1, "HSE06": 318.7}, {"member": "Hf", "r²SCAN+rVV10": 270.9, "r²SCAN": 314.6, "PBEsol": 249.5, "LDA": 246.6, "HSE06": 312.2}, {"member": "Si", "r²SCAN+rVV10": 681.0, "r²SCAN": 724.1, "PBEsol": 605.7, "LDA": 614.0, "HSE06": 711.0}], "agreement": {"margin": 2.0, "all methods": {"on_each_member's_sign": {"agree": 4, "disagree": 0}, "on_each_pair's_order": {"agree": 5, "disagree": 0, "too_close_to_tell": 1}}, "r²SCAN against r²SCAN+rVV10": {"on_each_member's_sign": {"agree": 4, "disagree": 0}, "on_each_pair's_order": {"agree": 6, "disagree": 0}, "mean_difference": 44.4, "mean_absolute_difference_as_percent_of_the_mean_size": 11.2, "mean_absolute_difference_in_changes_between_members_as_percent_of_their_mean_size": 3.1}, "PBEsol against r²SCAN+rVV10": {"on_each_member's_sign": {"agree": 4, "disagree": 0}, "on_each_pair's_order": {"agree": 6, "disagree": 0}, "mean_difference": -37.5, "mean_absolute_difference_as_percent_of_the_mean_size": 9.5, "mean_absolute_difference_in_changes_between_members_as_percent_of_their_mean_size": 12.5}, "LDA against r²SCAN+rVV10": {"on_each_member's_sign": {"agree": 4, "disagree": 0}, "on_each_pair's_order": {"agree": 5, "disagree": 0, "too_close_to_tell": 1}, "mean_difference": -40.5, "mean_absolute_difference_as_percent_of_the_mean_size": 10.2, "mean_absolute_difference_in_changes_between_members_as_percent_of_their_mean_size": 10.3}, "HSE06 against r²SCAN+rVV10": {"on_each_member's_sign": {"agree": 4, "disagree": 0}, "on_each_pair's_order": {"agree": 6, "disagree": 0}, "mean_difference": 42.9, "mean_absolute_difference_as_percent_of_the_mean_size": 10.8, "mean_absolute_difference_in_changes_between_members_as_percent_of_their_mean_size": 6.9}}}, {"quantity": "the wurtzite phase's gap, in eV", "methods_and_checks": ["DFT, from structures that the learned potential PET-MAD proposed. Each semilocal functional has its own relaxations, and any other method is a single point on those of r²SCAN+rVV10. The gap counts a defect's level. The nearest checks against measurements follow. The HSE06 gap, against AlScN, AlBN, AlYN and ZnMgO films: 12% off on 13 values (mark 10%); the changes are 39% off; 7 of 8 go the right way. This missed our marks."], "members": [{"member": "Ti", "r²SCAN+rVV10": 1.5, "r²SCAN": 1.5, "PBEsol": 1.25, "LDA": 1.23, "HSE06": 2.32}, {"member": "Zr", "r²SCAN+rVV10": 2.0, "r²SCAN": 2.0, "PBEsol": 1.6, "LDA": 1.61, "HSE06": 2.72}, {"member": "Hf", "r²SCAN+rVV10": 1.99, "r²SCAN": 1.94, "PBEsol": 1.57, "LDA": 1.71, "HSE06": 2.77}, {"member": "Si", "r²SCAN+rVV10": 1.8, "r²SCAN": 1.79, "PBEsol": 1.34, "LDA": 1.56, "HSE06": 2.7}], "agreement": {"margin": 0.03, "all methods": {"on_each_member's_sign": {"agree": 4, "disagree": 0}, "on_each_pair's_order": {"agree": 4, "disagree": 1, "too_close_to_tell": 1}}, "r²SCAN against r²SCAN+rVV10": {"on_each_member's_sign": {"agree": 4, "disagree": 0}, "on_each_pair's_order": {"agree": 5, "disagree": 0, "too_close_to_tell": 1}, "mean_difference": -0.015, "mean_absolute_difference_as_percent_of_the_mean_size": 0.8, "mean_absolute_difference_in_changes_between_members_as_percent_of_their_mean_size": 9.5}, "PBEsol against r²SCAN+rVV10": {"on_each_member's_sign": {"agree": 4, "disagree": 0}, "on_each_pair's_order": {"agree": 5, "disagree": 0, "too_close_to_tell": 1}, "mean_difference": -0.382, "mean_absolute_difference_as_percent_of_the_mean_size": 21.0, "mean_absolute_difference_in_changes_between_members_as_percent_of_their_mean_size": 38.5}, "LDA against r²SCAN+rVV10": {"on_each_member's_sign": {"agree": 4, "disagree": 0}, "on_each_pair's_order": {"agree": 5, "disagree": 0, "too_close_to_tell": 1}, "mean_difference": -0.295, "mean_absolute_difference_as_percent_of_the_mean_size": 16.2, "mean_absolute_difference_in_changes_between_members_as_percent_of_their_mean_size": 27.2}, "HSE06 against r²SCAN+rVV10": {"on_each_member's_sign": {"agree": 4, "disagree": 0}, "on_each_pair's_order": {"agree": 4, "disagree": 0, "too_close_to_tell": 2}, "mean_difference": 0.805, "mean_absolute_difference_as_percent_of_the_mean_size": 44.2, "mean_absolute_difference_in_changes_between_members_as_percent_of_their_mean_size": 34.3}}}, {"quantity": "the barrier to uniform reversal by the layered hexagonal structure, in meV per formula unit", "methods_and_checks": ["DFT, from structures that the learned potential PET-MAD proposed. Each semilocal functional has its own relaxations, and any other method is a single point on those of r²SCAN+rVV10. A barrier is its top over the starting state, so it leaves out the larger climb from any lower structure on the way. Barriers have no measured values. The nearest checks against measurements follow, for r²SCAN+rVV10. The steepest slope of a uniform reversal's energy against its polarisation, in stress-free cells, against alloy films' coercive fields: 4.0 times as large on 9 values (mark 50%). This missed our marks. In clamped AlScN it's 6 times. Films switch by nuclei and moving walls. That slope's relative changes, against those of coercive fields: the changes are 39% off; 12 of 14 go the right way. This met our marks."], "members": [{"member": "Ti", "r²SCAN+rVV10": 171.0, "r²SCAN": 181.8, "PBEsol": 154.9, "LDA": 152.5, "HSE06": 180.5}, {"member": "Zr", "r²SCAN+rVV10": 146.9, "r²SCAN": 155.1, "PBEsol": 130.1, "LDA": 132.5, "HSE06": 147.3}, {"member": "Hf", "r²SCAN+rVV10": 145.9, "r²SCAN": 155.0, "PBEsol": 132.1, "LDA": 134.4, "HSE06": 148.1}, {"member": "Si", "r²SCAN+rVV10": 414.3, "r²SCAN": 419.9, "PBEsol": 378.4, "LDA": 390.2, "HSE06": 410.7}], "agreement": {"margin": 2.0, "all methods": {"on_each_member's_sign": {"agree": 4, "disagree": 0}, "on_each_pair's_order": {"agree": 5, "disagree": 0, "too_close_to_tell": 1}}, "r²SCAN against r²SCAN+rVV10": {"on_each_member's_sign": {"agree": 4, "disagree": 0}, "on_each_pair's_order": {"agree": 5, "disagree": 0, "too_close_to_tell": 1}, "mean_difference": 8.42, "mean_absolute_difference_as_percent_of_the_mean_size": 3.8, "mean_absolute_difference_in_changes_between_members_as_percent_of_their_mean_size": 2.0}, "PBEsol against r²SCAN+rVV10": {"on_each_member's_sign": {"agree": 4, "disagree": 0}, "on_each_pair's_order": {"agree": 5, "disagree": 0, "too_close_to_tell": 1}, "mean_difference": -20.7, "mean_absolute_difference_as_percent_of_the_mean_size": 9.4, "mean_absolute_difference_in_changes_between_members_as_percent_of_their_mean_size": 8.1}, "LDA against r²SCAN+rVV10": {"on_each_member's_sign": {"agree": 4, "disagree": 0}, "on_each_pair's_order": {"agree": 5, "disagree": 0, "too_close_to_tell": 1}, "mean_difference": -17.1, "mean_absolute_difference_as_percent_of_the_mean_size": 7.8, "mean_absolute_difference_in_changes_between_members_as_percent_of_their_mean_size": 5.1}, "HSE06 against r²SCAN+rVV10": {"on_each_member's_sign": {"agree": 4, "disagree": 0}, "on_each_pair's_order": {"agree": 5, "disagree": 0, "too_close_to_tell": 1}, "mean_difference": 2.12, "mean_absolute_difference_as_percent_of_the_mean_size": 1.8, "mean_absolute_difference_in_changes_between_members_as_percent_of_their_mean_size": 5.0}}}, {"quantity": "the barrier on the lowest free path found, in meV per formula unit", "methods_and_checks": ["DFT, from structures that the learned potential PET-MAD proposed. Each semilocal functional has its own relaxations, and any other method is a single point on those of r²SCAN+rVV10. A barrier is its top over the starting state, so it leaves out the larger climb from any lower structure on the way. On a free path the rows of atoms needn't reverse in step, so its barrier depends on the cell's size. The main method is r²SCAN+rVV10. The other methods have only the saddle that is highest in the main one. Barriers have no measured values. The nearest checks against measurements follow, for r²SCAN+rVV10. The steepest slope of a uniform reversal's energy against its polarisation, in stress-free cells, against alloy films' coercive fields: 4.0 times as large on 9 values (mark 50%). This missed our marks. In clamped AlScN it's 6 times. Films switch by nuclei and moving walls. That slope's relative changes, against those of coercive fields: the changes are 39% off; 12 of 14 go the right way. This met our marks."], "members": [{"member": "Ti", "r²SCAN+rVV10": 65.1, "r²SCAN": 59.9, "PBEsol": 58.8, "LDA": 63.7, "HSE06": 55.0}, {"member": "Zr", "note": "Its own record lists a doubt. In r²SCAN no saddle was found near the free path's top, so it has no value there.", "r²SCAN+rVV10": 64.8, "PBEsol": 60.9, "LDA": 64.1, "HSE06": 59.0}, {"member": "Hf", "r²SCAN+rVV10": 68.1, "r²SCAN": 64.8, "PBEsol": 64.0, "LDA": 67.3, "HSE06": 62.0}, {"member": "Si", "note": "Its own record lists a doubt. In PBEsol and LDA no saddle was found near the free path's top, so it has no value there.", "r²SCAN+rVV10": 100.1, "r²SCAN": 95.0, "HSE06": 92.6}], "agreement": {"margin": 2.0, "all methods": {"on_each_member's_sign": {"agree": 4, "disagree": 0}, "on_each_pair's_order": {"agree": 5, "disagree": 0, "too_close_to_tell": 1}}, "HSE06 against r²SCAN+rVV10": {"on_each_member's_sign": {"agree": 4, "disagree": 0}, "on_each_pair's_order": {"agree": 5, "disagree": 0, "too_close_to_tell": 1}, "mean_difference": -7.37, "mean_absolute_difference_as_percent_of_the_mean_size": 9.9, "mean_absolute_difference_in_changes_between_members_as_percent_of_their_mean_size": 13.1}, "r²SCAN against r²SCAN+rVV10": {"on_each_member's_sign": {"agree": 3, "disagree": 0}, "on_each_pair's_order": {"agree": 3, "disagree": 0}, "mean_difference": -4.53, "mean_absolute_difference_as_percent_of_the_mean_size": 5.8, "mean_absolute_difference_in_changes_between_members_as_percent_of_their_mean_size": 5.4}, "PBEsol against r²SCAN+rVV10": {"on_each_member's_sign": {"agree": 3, "disagree": 0}, "on_each_pair's_order": {"agree": 2, "disagree": 0, "too_close_to_tell": 1}, "mean_difference": -4.77, "mean_absolute_difference_as_percent_of_the_mean_size": 7.2, "mean_absolute_difference_in_changes_between_members_as_percent_of_their_mean_size": 72.7}, "LDA against r²SCAN+rVV10": {"on_each_member's_sign": {"agree": 3, "disagree": 0}, "on_each_pair's_order": {"agree": 2, "disagree": 0, "too_close_to_tell": 1}, "mean_difference": -0.967, "mean_absolute_difference_as_percent_of_the_mean_size": 1.5, "mean_absolute_difference_in_changes_between_members_as_percent_of_their_mean_size": 21.2}}}, {"quantity": "the polarisation that reverses by the layered hexagonal structure, in μC/cm²", "methods_and_checks": ["DFT, from structures that the learned potential PET-MAD proposed. Each semilocal functional has its own relaxations, and any other method is a single point on those of r²SCAN+rVV10. The nearest checks against measurements follow, for r²SCAN+rVV10. The polarisation, against the remanent one of AlScN, AlBN, AlYN, AlGdN, GaScN and ZnMgO films: 7% off on 15 values (mark 10%); the changes are 37% off; 6 of 6 go the right way. This met our marks."], "members": [{"member": "Ti", "r²SCAN+rVV10": 122.4, "r²SCAN": 122.2, "PBEsol": 122.0, "LDA": 124.1}, {"member": "Zr", "r²SCAN+rVV10": 108.0, "r²SCAN": 108.8, "PBEsol": 107.4, "LDA": 107.8}, {"member": "Hf", "r²SCAN+rVV10": 110.7, "r²SCAN": 111.5, "PBEsol": 110.4, "LDA": 111.6}, {"member": "Si", "r²SCAN+rVV10": 140.2, "r²SCAN": 139.5, "PBEsol": 139.6, "LDA": 142.2}], "agreement": {"margin": 0.3, "all methods": {"on_each_member's_sign": {"agree": 4, "disagree": 0}, "on_each_pair's_order": {"agree": 6, "disagree": 0}}, "r²SCAN against r²SCAN+rVV10": {"on_each_member's_sign": {"agree": 4, "disagree": 0}, "on_each_pair's_order": {"agree": 6, "disagree": 0}, "mean_difference": 0.175, "mean_absolute_difference_as_percent_of_the_mean_size": 0.5, "mean_absolute_difference_in_changes_between_members_as_percent_of_their_mean_size": 5.1}, "PBEsol against r²SCAN+rVV10": {"on_each_member's_sign": {"agree": 4, "disagree": 0}, "on_each_pair's_order": {"agree": 6, "disagree": 0}, "mean_difference": -0.475, "mean_absolute_difference_as_percent_of_the_mean_size": 0.4, "mean_absolute_difference_in_changes_between_members_as_percent_of_their_mean_size": 1.0}, "LDA against r²SCAN+rVV10": {"on_each_member's_sign": {"agree": 4, "disagree": 0}, "on_each_pair's_order": {"agree": 6, "disagree": 0}, "mean_difference": 1.1, "mean_absolute_difference_as_percent_of_the_mean_size": 1.0, "mean_absolute_difference_in_changes_between_members_as_percent_of_their_mean_size": 6.8}}}]}